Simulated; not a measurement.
{"formula": "SrCa2F6", "space_group": "I4/mmm", "property": "infrared spectrum", "method": {"name": "r²SCAN, from the harmonic vibrations at Γ and the Born charges", "program": "dft", "known_error": "In our tests of r²SCAN on 200 measured infrared and Raman lines of 41 crystals, half of the frequencies were within 1.6% and nine in ten within 7%, soft ones worst, but no intensity was compared with a measurement."}, "notes": ["By symmetry, the optical modes are 2A1g + 2B1g + 4Eg, seen in Raman spectra alone; 3A2u + 4Eu, seen in infrared spectra alone; and B2u, seen in neither.", "Only a few kinds of bond are examined in naming a mode's motion, so it may also stretch others.", "The lines are at their harmonic, transverse frequencies. Stability away from Γ wasn't calculated. Intensities are areas, averaged over directions and for a mole of the formula as it's written. A relative one has the largest as 100, and is null where symmetry forbids the line. Brackets give the direction of the field that is absorbed. Only the main shares of the kinetic energy are given.", "The remaining notes are on the crystal's structure and ground state.", "The gap of a halide in r²SCAN is typically 25 to 35% too narrow, by our tests."], "values": {"infrared_active_lines": 7, "strongest_line_cm-1": 240, "its_intensity_km_per_mol": 1469, "total_intensity_km_per_mol": 2288, "highest_polar_longitudinal_frequency_cm-1": 449, "lines": [{"frequency_cm-1": 106, "symmetry": "Eu (⊥ c)", "relative_intensity": 0, "raman_active": false, "kinetic_energy": "F 41%, Sr 38%, Ca 21%"}, {"frequency_cm-1": 138, "symmetry": "Eg", "relative_intensity": null, "raman_active": true, "kinetic_energy": "Ca 51%, F 49%"}, {"frequency_cm-1": 192, "symmetry": "B1g", "relative_intensity": null, "raman_active": true, "kinetic_energy": "F 100%"}, {"frequency_cm-1": 202, "symmetry": "Eu (⊥ c)", "relative_intensity": 0, "raman_active": false, "kinetic_energy": "F 69%, Sr 22%"}, {"frequency_cm-1": 213, "symmetry": "A2u (∥ c)", "relative_intensity": 6, "raman_active": false, "kinetic_energy": "Sr 60%, F 30%"}, {"frequency_cm-1": 222, "symmetry": "Eg", "relative_intensity": null, "raman_active": true, "kinetic_energy": "F 53%, Ca 47%", "motion": "stretches Ca–F"}, {"frequency_cm-1": 226, "symmetry": "B2u", "relative_intensity": null, "raman_active": false, "kinetic_energy": "F 100%", "motion": "stretches Sr–F and Ca–F"}, {"frequency_cm-1": 240, "symmetry": "Eu (⊥ c)", "relative_intensity": 100, "raman_active": false, "kinetic_energy": "F 54%, Ca 42%", "motion": "stretches Ca–F"}, {"frequency_cm-1": 249, "symmetry": "A1g", "relative_intensity": null, "raman_active": true, "kinetic_energy": "Ca 67%, F 33%"}, {"frequency_cm-1": 253, "symmetry": "A2u (∥ c)", "relative_intensity": 45, "raman_active": false, "kinetic_energy": "Ca 52%, F 47%", "motion": "stretches Ca–F"}, {"frequency_cm-1": 309, "symmetry": "Eg", "relative_intensity": null, "raman_active": true, "kinetic_energy": "F 99%", "motion": "stretches Ca–F"}, {"frequency_cm-1": 318, "symmetry": "B1g", "relative_intensity": null, "raman_active": true, "kinetic_energy": "F 100%"}, {"frequency_cm-1": 321, "symmetry": "Eu (⊥ c)", "relative_intensity": 3, "raman_active": false, "kinetic_energy": "F 95%", "motion": "stretches Sr–F"}, {"frequency_cm-1": 323, "symmetry": "Eg", "relative_intensity": null, "raman_active": true, "kinetic_energy": "F 100%", "motion": "stretches Sr–F and Ca–F"}, {"frequency_cm-1": 406, "symmetry": "A2u (∥ c)", "relative_intensity": 0, "raman_active": false, "kinetic_energy": "F 82%", "motion": "stretches Ca–F"}, {"frequency_cm-1": 412, "symmetry": "A1g", "relative_intensity": null, "raman_active": true, "kinetic_energy": "F 67%, Ca 33%", "motion": "stretches Ca–F"}]}, "structure": {"cell": {"a": 3.923, "c": 16.751}, "sites": [["Sr", "2a", 0, 0, 0], ["Ca", "4e", 0, 0, 0.3302], ["F", "4d", 0, 0.5, 0.25], ["F", "8g", 0, 0.5, 0.0892]], "relaxed_in": "r²SCAN", "starting_structure": "a calculated one from the Alexandria database"}, "ground_state": {"method": "r²SCAN", "program": "dft", "energy_above_hull_meV_per_atom": 14, "magnetic_order": "none"}, "notes_on_the_results": {"notes": ["The Born charges, as means over directions and each element's atoms, are 2.39 for Sr, 2.35 for Ca and −1.18 for F."]}, "run_times": {"this_property": ["r²SCAN DFPT Γ-point phonons, permittivity and Born charges with their ground state (9 atoms, 64 k-points, further k-points of its own for the field's response): 30 s on 4 vCPUs (AMD EPYC)."]}}